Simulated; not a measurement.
{"formula": "ScNiRuSi2", "space_group": "I-4m2", "property": "plasma frequency and Fermi velocity", "method": {"name": "r²SCAN", "program": "The DFT code and BoltzTraP2 26.3.1", "known_error": "In our tests on 28 metals, its plasma frequencies missed the measured ones by 13% in the median and were mostly too high, most of all in the magnets Fe and FeSn, at 1.7 and 2.6 times the measured."}, "notes": ["BoltzTraP2 interpolated the bands from 264 irreducible k-points. The sums over the Fermi surface are at 300 K, without spin–orbit coupling. The plasma frequency is Drude's, unscreened. All electrons are taken to have one mean free path λ, which isn't calculated. Correlations that make electrons heavier are left out."], "structure": {"cell": {"a": 3.86, "c": 9.806}, "sites": [["Sc", "2a", 0, 0, 0], ["Ni", "2c", 0, 0.5, 0.25], ["Ru", "2d", 0, 0.5, 0.75], ["Si", "4e", 0, 0, 0.3798]], "relaxed_in": "r²SCAN", "starting_structure": "a calculated one from the Alexandria database"}, "values": {"plasma_frequency_eV": 4.23, "rms_fermi_velocity_1e5_m_per_s": 4.47, "resistivity_times_mean_free_path_1e-16_ohm_m2": 14.0, "lowest_plasma_frequency_eV": 3.72, "highest_plasma_frequency_eV": 5.1, "resistivity_times_mean_free_path_along_best_axis_1e-16_ohm_m2": 10.6, "resistivity_times_mean_free_path_along_worst_axis_1e-16_ohm_m2": 16.6}, "ground_state": {"method": "r²SCAN", "program": "dft", "energy_above_hull_meV_per_atom": 32, "magnetic_order": "none"}, "notes_on_the_results": {"notes": ["The plasma frequency is 3.72 eV in the ab plane and 5.10 along c, with a root mean square of 4.23. On their own k-mesh, these sums have 0.50 states per eV and atom at the Fermi level.", "The resistivity times λ is 16.6 × 10⁻¹⁶ Ω m² in the ab plane and 10.6 along c, with a harmonic mean of 14.0."]}, "run_times": {"this_property": ["r²SCAN single point with band energies, 3 runs (5 atoms, 576 k-points): from 9 s (bands at 100 k-points) to 19 s (bands at 320 k-points) on 4 vCPUs (AMD EPYC), summing to 44 s.", "BoltzTraP2, band interpolation and Boltzmann transport, 2 runs (5 atoms, 3 bands): 5 s (100 irreducible k-points) and 5 s (264 irreducible k-points) on 4 vCPUs (Intel Xeon).", "Together these used 3.6 vCPU-minutes."]}}